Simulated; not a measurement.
{"formula": "Ga8As7N", "space_group": "F-43m", "property": "orbital make-up of the electronic states", "method": {"name": "r²SCAN, with Löwdin's projections of the states", "program": "our DFT code", "known_error": "In our tests on 61 crystals, our DFT code and VASP agreed within 0.05 eV on a centre and 1 point on a share nine times in ten, but another choice of orbitals often changes a share by 10 to 60% of itself, and typically moves a centre by 0.1 eV, or by 0.3 for an early metal's d and 0.7 for a metal's p."}, "notes": ["Our DFT code projects the states on free atoms' orbitals, made orthogonal by Löwdin's method, and our own script averages over energy, so counts and shares are approximate.", "A shell's centre is the mean energy of the middle 80% of its filled states, over all its element's atoms, and its marks are the means around their 10% and 90% points. Its count includes its share of the bonds, so a formally empty shell has one too.", "Energies are from the Fermi level, and states are counted down to −12 eV, or −17 for Ga 4s and As 4s. A shell may have gaps between its marks, so its centre is a mean and needn't be a level. Weight in a distant band can pull a mark far out, and the centre too.", "Densities of states are of both spins, and are converged to about 5%, except beside narrow peaks and in dips. Those at the Fermi level are averaged over about 0.1 eV, so beside a steep edge they take in its tail.", "The rest of the states lies in shells that aren't named, such as most elements' outer s, or in no orbital, as between the atoms."], "caution": "Some of these results are doubtful; see the notes after them.", "values": {"filled_shells": {"Ga 4s": {"electrons_per_atom": 1.0, "centre_eV": -7.08, "lower_mark_eV": -12.1, "upper_mark_eV": -3.6}, "Ga 4p": {"electrons_per_atom": 1.7, "centre_eV": -4.2, "lower_mark_eV": -11.1, "upper_mark_eV": -1.3}, "As 4s": {"electrons_per_atom": 1.4, "centre_eV": -11.0, "lower_mark_eV": -12.9, "upper_mark_eV": -6.3}, "As 4p": {"electrons_per_atom": 3.6, "centre_eV": -3.02, "lower_mark_eV": -6.5, "upper_mark_eV": -0.9}, "N 2p": {"electrons_per_atom": 4.1, "centre_eV": -4.22, "lower_mark_eV": -6.8, "upper_mark_eV": -2.4}}, "states_at_the_fermi_level_per_eV_per_atom": 0.061, "mean_states_per_eV_per_atom_in_ranges_from_the_fermi_level": {"−1.5 to 0 eV": 0.31, "−0.3 to 0 eV": 0.1, "0 to 0.3 eV": 0.029, "0 to 1.5 eV": 0.062}, "shares_at_the_fermi_level_percent": {"As 4p": 66, "Ga 4p": 16, "Ga 4s": 7, "N 2p": 4, "As 4s": 1, "the rest": 6}, "states_at_the_fermi_level_per_eV_per_atom_of_its_element": {"Ga 4s": 0.009, "Ga 4p": 0.02, "As 4s": 0.001, "As 4p": 0.091, "N 2p": 0.043}}, "structure": {"cell": {"a": 11.057}, "sites": [["Ga", "16e", 0.1259, 0.1259, 0.1259], ["Ga", "16e", 0.6107, 0.6107, 0.6107], ["As", "4a", 0, 0, 0], ["As", "24g", 0.501, 0.25, 0.25], ["N", "4b", 0.5, 0.5, 0.5]], "relaxed_in": "r²SCAN", "starting_structure": "an ordered model of a disordered alloy, made by putting other elements into a structure from the Materials Project or the Crystallography Open Database and relaxing it with the learned potential PET-OMat"}, "ground_state": {"method": "r²SCAN", "program": "our DFT code", "energy_above_hull_meV_per_atom": 135, "magnetic_order": "none"}, "notes_on_the_results": {"notes": ["What a shell has below the lowest energy that is counted, as in the 2s bands of N, O and F, is left out, so its count can be short. That limit may run through a band here, so the marks and centres of Ga 4p may depend on it.", "Within 1.5 eV of the Fermi level the density of states, per eV and atom and averaged over about 0.1 eV, is highest (0.47) at the lower end of that range. Within 1.5 eV of the Fermi level it is lowest (0.026) at +0.20 eV.", "The remaining notes are on the crystal's structure and ground state.", "The ground state's bands, in r²SCAN, touch or overlap only slightly, and that functional can close a real gap."]}, "run_times": {"this_property": ["Our DFT code, r²SCAN single point with density of states (16 atoms, 6×6×6 k-mesh, 11×11×11 k-mesh for the density of states): 48 s on 16 vCPUs (Intel Xeon)."]}}